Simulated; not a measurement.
{"formula": "Ti3Ta", "space_group": "Imm2", "property": "altermagnetism and spin splitting", "method": {"name": "r²SCAN", "program": "dft", "known_error": "Its classing of a given order agreed with a second analysis for all 137 antiferromagnets in our tests, so it is as sure as the calculated order and structure."}, "notes": ["In the calculated order, spins are parallel out to 2.79 Å, and opposed in all of the Ti1–Ti2 pairs at 2.99 Å and in all of the Ti2–Ti2 pairs at 3.01 Å. An element's sites are numbered as they come in the structure. The real crystal's pattern can be another.", "The values leave out spin–orbit coupling."], "caution": "The crystal's structure or ground state is in some doubt; see the notes after the results.", "structure": {"cell": {"a": 2.787, "b": 9.458, "c": 5.329}, "sites": [["Ti", "2a", 0, 0, 0], ["Ti", "4d", 0, 0.2499, 0.2754], ["Ta", "2b", 0, 0.5, 0.0085]], "relaxed_in": "r²SCAN", "starting_structure": "a calculated one from the Alexandria database"}, "values": {"is_altermagnet": false, "largest_spin_moment_within_a_sphere_μB": 0.4}, "ground_state": {"method": "r²SCAN", "program": "dft", "energy_above_hull_meV_per_atom": 77, "magnetic_order": "antiferromagnetic", "kind_of_order_is_decided_in_this_method": false}, "notes_on_the_results": {"notes": ["It isn't an altermagnet, since a translation takes one spin's atoms to the other's, which makes the two spins' bands the same at every k-point. None of the orders that were searched is one.", "The remaining notes are on the crystal's structure and ground state.", "The magnetic order is undecided, since the lowest states are too close to rank with confidence. DFT often gives a metal weak moments that the real one lacks, so this one's may not be real."]}}